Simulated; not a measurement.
{"formula": "MnRh6Pt", "space_group": "P4/mmm", "property": "relaxed structure and formation energy", "method": {"name": "r²SCAN", "program": "dft", "known_error": "On magnetic metals in our tests, it missed measured formation enthalpies by 0.08 eV per atom and volumes by 2% on average. Its competing phases and elements may have used any of our builds. Put on one zero, their energies agreed within 0.13 meV per atom in nine of ten, but about one magnetic run in fifty ended in another state."}, "notes": ["A learned potential took the relaxation's first steps, and DFT finished it. No distortion of lower symmetry was looked for, except any that an order of spins or orbitals brings, so the crystal may be unstable against one.", "The values with spin–orbit coupling rest on a further run, with no atom moved and the spins started along c. All the others leave it out.", "The hull is built from a list of measured and predicted phases of these elements, in the same method. Most of those were relaxed by a learned potential and then loosely by DFT, which in a few left the potential's cell as it was.", "In our tests the cohesive energies of 22 transition metals missed by 0.4 eV per atom on average, and a compound carries its elements' errors in proportion.", "The states at the Fermi level are averaged over about 0.1 eV.", "A label such as Rh1 counts that element's sites, in the structure's order.", "The formation energy is relative to antiferromagnetic δ-Mn (lower in r²SCAN than its usual form), fcc Rh and fcc Pt.", "Our list of phases has no other structure of this formula, so none was compared.", "r²SCAN can give a metal moments that are too large, or that the real one lacks, and can choose the wrong order."], "values": {"formation_energy_eV_per_atom": -0.114, "energy_above_hull_meV_per_atom": 76, "cohesive_energy_eV_per_atom": 5.31, "band_gap_eV": 0.0, "states_at_fermi_level_per_eV_per_atom": 1.26, "unenhanced_sommerfeld_coefficient_mJ_per_K2_per_mol_of_atoms": 2.98, "density_g_per_cm3": 12.93, "volume_Å3_per_atom": 13.93, "magnetic_order": "antiferromagnetic", "kind_of_order_is_decided_in_this_method": true, "net_moment_μB_per_formula_unit": 0.0, "formation_energy_with_spin_orbit_eV_per_atom": -0.118, "band_gap_with_spin_orbit_eV": 0.0, "states_at_fermi_level_with_spin_orbit_per_eV_per_atom": 1.24, "dimensions_of_bonding": 3, "is_polar": false, "nearest_neighbours_Å": {"Rh–Rh": 2.67, "Mn–Rh": 2.69, "Rh–Pt": 2.7}, "neighbours": {"Mn": "12 Rh (8 at 2.69 and 4 at 2.70 Å) [cuboctahedron]", "Rh1": "2 Mn at 2.70 Å, 2 Pt at 2.70 Å and 8 Rh at 2.70 Å [cuboctahedron]", "Rh2": "8 Rh (2 at 2.67, 4 at 2.70 and 2 at 2.72 Å), 2 Mn at 2.69 Å and 2 Pt at 2.71 Å [cuboctahedron]", "Pt": "12 Rh (4 at 2.70 and 8 at 2.71 Å) [cuboctahedron]"}, "shortest_distances_of_other_pairs_Å": {"Mn–Pt": 3.82, "Mn–Mn": 3.82, "Pt–Pt": 3.82}, "lowest_mixture_of_other_formulas": [{"formula": "Rh", "share_of_atoms": 0.75}, {"formula": "MnPt", "space_group": "P4/mmm", "share_of_atoms": 0.25, "formation_energy_eV_per_atom": -0.76, "structure_is_from": "the Materials Project"}], "energy_above_that_mixture_meV_per_atom": 76}, "structure": {"cell": {"a": 5.397, "c": 3.825}, "sites": [["Mn", "1a", 0, 0, 0], ["Rh", "2f", 0, 0.5, 0], ["Rh", "4k", 0.2476, 0.2476, 0.5], ["Pt", "1c", 0.5, 0.5, 0]], "relaxed_in": "r²SCAN", "before_relaxation": {"source": "a calculated one from the Alexandria database", "space_group": "P4/mmm", "cell": {"a": 5.447, "c": 3.837}, "sites": [["Mn", "1a", 0, 0, 0], ["Rh", "2f", 0, 0.5, 0], ["Rh", "4k", 0.2463, 0.2463, 0.5], ["Pt", "1c", 0.5, 0.5, 0]]}}, "run_times": {"relaxation_and_ground_state": ["The learned potential PET-OMat, first guess at the structure, which DFT may not use (8 atoms): 9 s on 4 vCPUs (AMD EPYC).", "r²SCAN single point, 2 runs (8 atoms, spin-polarised): 24 s (72 k-points) and 63 s (350 k-points, light settings) on 4 vCPUs (Intel Xeon).", "r²SCAN relaxation, 2 runs (spin-polarised, 5 steps): 16 s (8 atoms, 350 k-points) and 28 s (16 atoms, 160 k-points) on 16 vCPUs (Intel Xeon).", "r²SCAN single point, 6 runs (spin-polarised): from 18 s (8 atoms, 384 k-points, light settings) to 51 s (16 atoms, 192 k-points, light settings) on 4 vCPUs (Intel Xeon), summing to 3.6 min.", "r²SCAN single point, 3 runs (16 atoms, spin-polarised): from 21 s to 36 s (both of those: 192 k-points, light settings) on 16 vCPUs (Intel Xeon), summing to 81 s.", "r²SCAN single point with band energies (16 atoms, 400 k-points, bands at 119 k-points, spin-polarised): 48 s on 16 vCPUs (Intel Xeon).", "r²SCAN single point with density of states (16 atoms, 108 k-points, 864-point k-mesh for the density of states, spin-polarised): 41 s on 16 vCPUs (Intel Xeon).", "r²SCAN+SOC single point with density of states (16 atoms, 108 k-points, 864-point k-mesh for the density of states): 1.8 min on 16 vCPUs (Intel Xeon).", "Together these used 1.8 vCPU-hours."]}}